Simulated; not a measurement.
{"formula": "Mg2TeSe", "space_group": "Cm", "property": "point defect", "of": {"defect": "Te vacancy", "site": ["Te", "2a", 0.6741, 0, 0.5307]}, "method": {"name": "DD-RSH-CAM supercell at one k-point, with the atoms held where r²SCAN+rVV10 left them after a search in PBEsol, and corrected for its size", "program": "VASP 6.6.1, with our DFT code for the band gap and the permittivities, and pydefect 0.10.1 for the correction", "known_error": "Seven anion vacancies' levels were 0.2 eV from measured ones on average."}, "notes": ["Charges from +2 to −2 were calculated, in a supercell of 48 atoms whose images lie 11.5 Å apart. There, at one mean-value k-point, away from Γ, VASP relaxed 14 defect structures with PBEsol, and then, with r²SCAN+rVV10, the best at each charge that the defect held. A relaxation stops, often at its first step in the second functional, once it is predicted to gain under 4 meV more in the first or 8 meV in the second, and that gain is counted. One that runs out of steps may have up to 50 meV left. The size correction (after Kumagai and Oba) uses a static permittivity of 7.0 to 7.1 by axis. Of two sites it is on the one that is lowest at a charge of +2, by 0.01 eV in PBEsol. Its other charges were started only there, and on another site its levels may differ.", "The remaining notes are on the crystal's structure and ground state.", "The gap in r²SCAN+rVV10 is typically 20 to 30% too narrow, by our tests.", "With spin–orbit coupling a gap in r²SCAN+rVV10 is usually too narrow, so it needn't be nearer the real one than the gap without."], "caution": "Some of these results are doubtful; see the notes after them.", "structure": {"cell": {"a": 14.476, "b": 4.377, "c": 7.567, "beta": 100.3}, "sites": [["Mg", "2a", 0, 0, 0], ["Mg", "2a", 0.2345, 0, 0.7426], ["Mg", "2a", 0.4795, 0, 0.4596], ["Mg", "2a", 0.7451, 0, 0.2121], ["Te", "2a", 0.4294, 0, 0.7971], ["Te", "2a", 0.6741, 0, 0.5307], ["Se", "2a", 0.1814, 0, 0.0488], ["Se", "2a", 0.9257, 0, 0.2862]], "relaxed_in": "r²SCAN+rVV10", "starting_structure": "a calculated one from the Alexandria database"}, "values": {"host_band_gap_eV": 3.75, "stable_charges": [2, 0, -1], "further_charges_may_be_stable": true, "transition_levels": [{"charges": "+2/0", "above_valence_band_eV": 2.12, "below_conduction_band_eV": 1.63}, {"charges": "0/-1", "above_valence_band_eV": 3.38, "below_conduction_band_eV": 0.37}]}, "ground_state": {"method": "r²SCAN+rVV10", "program": "our DFT code", "energy_above_hull_meV_per_atom": 26, "magnetic_order": "none"}, "notes_on_the_results": {"notes": ["VASP then ran DD-RSH-CAM on five of the defect's structures and on the perfect cell, with the atoms held. Those are the states that were stable in r²SCAN or might become so, and the hybrid hasn't tested any other charge. The valence-band top is the perfect cell's highest level, moved by r²SCAN's step from its k-point to the true top, and the gap of 3.7 eV is DD-RSH-CAM's by our DFT code. These values leave out spin–orbit coupling, which narrows the ground state's gap by 0.10 eV. DD-RSH-CAM's share of exact exchange falls from 100% at short range to 21% at long range, which is the inverse of the crystal's electronic permittivity, and is half way between at 0.4 Å.", "As the Fermi level rises through the gap, the defect's charge goes from +2 to 0, then −1. (+2/0) lies 2.12 eV above the valence-band top and 1.63 eV below the conduction-band bottom. It takes more than one electron at once, but there the charge +1 lies 0.09 eV higher, so near that a negative U isn't shown. (0/−1) lies 3.38 eV above the valence-band top and 0.37 eV below the conduction-band bottom.", "Counting from the valence-band top, the study from r²SCAN+rVV10's energies, in HSE06's gap of 3.0 eV, has (+2/0) at 1.50 eV; (0/−1) at 2.87 eV. That puts (+2/0) 1.51 eV and (0/−1) 0.14 eV below HSE06's conduction-band bottom.", "At a charge of +2, its 4 nearest Mg (at first 2.77 Å away) move about 0.6 Å outwards. At a charge of 0, its 4 nearest Mg (at first 2.77 Å away) move about 0.4 Å inwards. At a charge of −1, with one unpaired electron and 71% of the atoms' spin on four Mg and four Se, its 4 nearest Mg (at first 2.77 Å away) move by 0.5 to 0.7 Å inwards.", "Another form of this crystal is 3 meV per atom lower, so this one may be unstable to a distortion that this supercell can't hold."]}, "run_times": {"this_property": ["Our DFT code, r²SCAN DFPT permittivity and Born charges with their ground state (8 atoms, 72 k-points, further k-points of its own for the field's response): 25 s on 16 vCPUs (AMD EPYC).", "Our DFT code, RPA@r²SCAN dielectric matrix at one q-point with its ground state (8 atoms, 3 k-points, 984 empty bands, 150 eV screening cutoff): 13 s on 16 vCPUs (AMD EPYC).", "Our DFT code, DD-RSH-CAM single point (8 atoms, 48 k-points): 38 s on 16 vCPUs (AMD EPYC).", "Our DFT code, DD-RSH-CAM's screened stand-in single point with band energies (8 atoms, 48 k-points, bands at 1 k-point): 51 s on 16 vCPUs (AMD EPYC).", "Our DFT code, r²SCAN single point, 2 runs (8 atoms): 9 s (48 k-points) and 21 s (160 k-points) on 4 vCPUs (AMD EPYC).", "Our DFT code, r²SCAN single point with band energies, 3 runs (8 atoms, 48 k-points): from 12 s (bands at 16 k-points) to 26 s (bands at 97 k-points) on 4 vCPUs (AMD EPYC), summing to 50 s.", "Our DFT code, HSE06 single point with band energies (8 atoms, 48 k-points, bands at 1 k-point): 46 s on 16 vCPUs (AMD EPYC).", "Our DFT code, r²SCAN single point with band energies (8 atoms, 80 k-points, bands at 4 k-points): 24 s on 4 vCPUs (Intel Xeon).", "Our DFT code, r²SCAN DFPT Γ-point phonons, permittivity and Born charges with their ground state (8 atoms, 72 k-points, further k-points of its own for the field's response): 55 s on 16 vCPUs (Intel Xeon).", "pydefect, finite-size charge corrections, 19 runs: 1 to 3 s each on 4 vCPUs, summing to 38 s.", "Its runs, timed or not, include those on the perfect crystal, and the semilocal search for the defect's structures."]}}